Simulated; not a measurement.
{"formula": "C9H9BrO3", "space_group": "P2_1", "property": "spin–orbit splittings at the band edges", "method": {"name": "r²SCAN with spin–orbit coupling", "program": "dft", "known_error": "In our tests on 11 semiconductors with no atom heavier than tellurium, r²SCAN's split-off energies were typically 5% under the measured ones (in Carrier and Wei, arXiv:cond-mat/0403409), while its gaps are usually too narrow, and its spin splittings have had only one test against measurement (Sakano et al., arXiv:1205.3005)."}, "notes": ["The bands, and so the gap, were made self-consistent with spin–orbit coupling, with no atom moved.", "Coordinates of k are in the reciprocal axes of the conventional cell.", "The remaining notes are on the crystal's structure and ground state.", "In a crystal of molecules, the gap in r²SCAN+rVV10 was typically 35 to 45% narrower than by G₀W₀ in our tests."], "structure": {"cell": {"a": 6.524, "b": 4.694, "c": 14.896, "beta": 101.44}, "sites": [["C", "2a", 0.0193, 0, 0.3869], ["C", "2a", 0.1996, 0.8677, 0.0728], ["C", "2a", 0.2057, 0.4233, 0.6551], ["C", "2a", 0.2405, 0.7384, 0.1579], ["C", "2a", 0.3435, 0.5124, 0.5888], ["C", "2a", 0.3448, 0.0642, 0.0532], ["C", "2a", 0.4205, 0.7928, 0.223], ["C", "2a", 0.4377, 0.4911, 0.7985], ["C", "2a", 0.4757, 0.6271, 0.8834], ["H", "2a", 0.0364, 0.23, 0.3954], ["H", "2a", 0.0667, 0.8988, 0.4537], ["H", "2a", 0.0584, 0.8206, 0.0233], ["H", "2a", 0.1211, 0.9279, 0.3416], ["H", "2a", 0.2218, 0.1926, 0.6648], ["H", "2a", 0.3165, 0.1723, -0.0125], ["H", "2a", 0.3636, 0.781, 0.8981], ["H", "2a", 0.447, 0.6784, 0.2873], ["H", "2a", 0.5014, 0.8199, 0.5533], ["O", "2a", 0.2573, 0.5668, 0.7402], ["O", "2a", 0.3615, 0.3564, 0.5249], ["O", "2a", 0.4251, 0.7671, 0.6032], ["Br", "2a", 0.0433, 0.4798, 0.1902]], "relaxed_in": "r²SCAN+rVV10", "starting_structure": "a measured one from the Crystallography Open Database"}, "values": {"r²SCAN_gap_without_the_coupling_eV": 3.79, "r²SCAN_gap_with_the_coupling_eV": 3.79, "valence_top_at": "zone-boundary point k = (0.5, 0.5, −0.5)", "conduction_bottom_at": "zone-boundary point k = (0.5, 0, −0.5)", "valence_spin_splitting_meV": 0, "conduction_spin_splitting_meV": 0, "conduction_spin_splitting_coefficient_α_eV_Å": "under 0.05"}, "ground_state": {"method": "r²SCAN+rVV10", "program": "dft", "energy_above_hull_meV_per_atom": 218, "magnetic_order": "none"}, "notes_on_the_results": {"notes": ["Without the coupling, neither edge is a threefold level that lies clear of the other bands, so no split-off energy is given.", "Spins at the valence edge: the band's two branches lie within 1 meV of each other. At the zone-boundary point k = (0.5, 0.5, −0.5) the level is fourfold, or nearly, so no one linear coefficient describes it.", "Spins at the conduction edge: the band's two branches lie within 1 meV of each other. Near the zone-boundary point k = (0.5, 0, −0.5) they have no splitting that is linear in k, or one with a coefficient under 0.05 eV Å.", "The remaining notes are on the crystal's structure and ground state.", "Its volume ends 9% smaller than in the measured structure from which it began. The calculation leaves out thermal and zero-point expansion."]}, "run_times": {"this_property": ["r²SCAN single point (44 atoms, 24 k-points): 20 s on 4 vCPUs (AMD EPYC).", "r²SCAN single point (44 atoms, 100 k-points): 18 s on 16 vCPUs (AMD EPYC).", "r²SCAN single point with band energies, 4 runs (44 atoms, 24 k-points): from 10 s (bands at 8 k-points) to 21 s (bands at 74 k-points) on 16 vCPUs (AMD EPYC), summing to 55 s.", "r²SCAN+SOC single point with band energies (44 atoms, 24 k-points, with a search for the band edges over many further k-points): 1.9 min on 16 vCPUs (AMD EPYC).", "Together these used 51 vCPU-minutes."]}}